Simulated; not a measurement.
{"reaction": "Ta(CF3)Cl4 → Ta(CF3)Cl3 + Cl", "what": "Loss of Cl from tetrachloro(trifluoromethyl)tantalum as a radical, in the gas", "ligands": {"CF3": "trifluoromethyl"}, "about": "Each species is calculated as one uncharged molecule in vacuum, in its lowest form found, whatever its form in a real solid, liquid or vapour. Molecules are chosen to fill series, and some have never been made.", "series": ["Loss of Cl from TaCl4Z as a radical, in the gas"], "method": {"program": "The DFT code, in Gaussian basis sets, with all electrons and scalar relativity (X2C).", "structures": "Shapes, conformers and spins were searched with the learned potential OrbMol-v2. The lowest few of each spin were then relaxed in PBE0-D3(BJ), which also gave the harmonic vibrations. That used x2c-TZVPPall on C and H, and the energies' basis on other atoms.", "energies": "Single points on those structures, each with a search for lower electronic states, in x2c-TZVPPall (quadruple zeta from K on) with added diffuse functions, and with no counterpoise correction. Open shells are unrestricted, and so is a singlet where that lowers it. Each species has the spin that is lowest in ωB97M-V, which is the main method. ωB97M(2) is a double hybrid. Its second-order term can fail badly for a partly filled d shell, above all in the first row.", "CCSD(T)": "On restricted Hartree–Fock orbitals, in x2c-TZVPPall, plus MP2's change on going to x2c-QZVPPall with added diffuse functions. Hf to Hg instead have cc-pwCVTZ-PP and cc-pwCVQZ-PP, with core potentials. The valence is correlated, with any shells just under it, and the rest is frozen. It isn't extrapolated to a complete basis.", "thermal_terms": "An ideal gas at 1 bar, of rigid rotors with PBE0-D3(BJ)'s unscaled harmonic vibrations. The entropy of modes under about 100 cm⁻¹ is damped by Grimme's formula. Only one conformer counts, so entropies and free energies of floppy molecules are rough. All the methods share these terms, and the spin–orbit shift.", "charges_and_bond_orders": "Intrinsic charges and spin populations come from the DFT code's own form of intrinsic atomic orbitals, and bond orders are Wiberg–Mayer indices in similar orbitals.", "spin_orbit_coupling": "Its shift is that of self-consistent two-component PBE0, in a triple-zeta basis with spin–orbit core potentials on heavy atoms. A light degenerate radical has its first-order lowering instead, and a free F, Cl or Br atom has its hydride's shift plus that lowering (an atom's from the DFT code's built-in PBE atom)."}, "check_against_measurements": "On 30 measured transition metals' bond enthalpies (nearly all to F, Cl or methyl, and none of them to Zr or Hf), ωB97M-V is off by a mean of 18 kJ/mol (4.8%), and passes the marks that were set beforehand. Its changes between like molecules are 23% off, and 47 of the 49 clear ones have the right sign. The other methods' mean errors are PBE0-D3(BJ) 3.7%, r²SCAN-D4 6.2%, ωB97M(2) 5.3%, CCSD(T) 3.8% on 25. CCSD(T)'s leaves out 1 case with a free Cu atom or opposed spins, withheld by a rule made after this check showed that such values can be far off.", "check_of_the_search": "Of 139 random reactions that were searched again, with 2.5 times the effort and other random starts, 0 of 263 species and 2 of 32 saddles came out over 4 kJ/mol lower. The largest fall in a barrier was 41 kJ/mol (13%). The reaction enthalpies moved by a mean of 0.1 kJ/mol (0.04%). That leaves out 1 whose repeat hadn't ended.", "products_less_reactants": {"enthalpy_at_298_K_kJ_per_mol": {"ωB97M-V": 353.5, "PBE0-D3(BJ)": 362.1, "r²SCAN-D4": 376.1, "ωB97M(2)": 364.8, "CCSD(T)": 359.5}, "agreement": "The 5 values agree on its sign. They span 23 kJ/mol, or 6% of ωB97M-V's.", "its_parts_kJ_per_mol": {"ωB97M-V electronic energy": 362.2, "spin–orbit shift": -5.9, "PBE0-D3(BJ) zero-point energy": -5.8, "heating to 298 K": 3.1}, "PBE0-D3(BJ)_entropy_at_298_K_J_per_mol_K": 146, "ωB97M-V_Gibbs_energy_at_1_bar_kJ_per_mol": {"298 K": 310, "500 K": 282, "700 K": 254}, "D3(BJ)_dispersion's_part_of_PBE0's_value_kJ_per_mol": 10.3}, "the_broken_bond_in_PBE0-D3(BJ)": {"ligand": "Cl", "distances_Å": {"Ta–Cl": 2.285}, "bond_order": 1.01, "relaxed_force_constant_N_per_m": 257, "ligand's_intrinsic_charge_e": -0.25, "ligand's_Bader_charge_e": -0.51, "electronic_energy_to_part_the_unrelaxed_fragments_kJ_per_mol": 444, "their_relaxation_afterwards_kJ_per_mol": {"the rest": -73, "the ligand": 0}}, "ceilings_on_the_rate": {"method": "A rough ceiling, as no path was searched: the equilibrium constant, times the rate at which the two products would rejoin if every collision of hard spheres 5 Å across did so, and at most kT/h. A barrier to rejoining, a change of spin or the need to line up makes the real rate lower, perhaps by powers of ten. It's the forward rate alone, in the high-pressure limit, so a small molecule at a reactor's pressure can be far slower, and a surface far faster. The rates aren't checked against measurements, and an error of 10 kJ/mol changes one 8-fold at 300 °C. The methods share their entropies, whose error can be tenfold too, and isn't in the spread.", "200 °C": {"log10_of_the_rate_per_s": {"ωB97M-V": -21.7, "PBE0-D3(BJ)": -22.6, "r²SCAN-D4": -24.2, "ωB97M(2)": -22.9, "CCSD(T)": -22.3}, "spread_across_methods_in_powers_of_ten": 2.5, "in_ωB97M-V": {"set_by": "the products' parting", "ΔH_kJ_per_mol": 354, "log10_of_the_prefactor_of_exp(−ΔH/RT)_per_s": 17.4}}, "300 °C": {"log10_of_the_rate_per_s": {"ωB97M-V": -14.9, "PBE0-D3(BJ)": -15.7, "r²SCAN-D4": -17.0, "ωB97M(2)": -16.0, "CCSD(T)": -15.5}, "spread_across_methods_in_powers_of_ten": 2.1, "in_ωB97M-V": {"set_by": "the products' parting", "ΔH_kJ_per_mol": 354, "log10_of_the_prefactor_of_exp(−ΔH/RT)_per_s": 17.3}}, "400 °C": {"log10_of_the_rate_per_s": {"ωB97M-V": -10.2, "PBE0-D3(BJ)": -10.9, "r²SCAN-D4": -12.0, "ωB97M(2)": -11.1, "CCSD(T)": -10.7}, "spread_across_methods_in_powers_of_ten": 1.7, "in_ωB97M-V": {"set_by": "the products' parting", "ΔH_kJ_per_mol": 353, "log10_of_the_prefactor_of_exp(−ΔH/RT)_per_s": 17.2}}}, "species": [{"species": "Ta(CF3)Cl4", "name": "tetrachloro(trifluoromethyl)tantalum", "formula": "CCl4F3Ta", "spin": "singlet", "starts_relaxed": {"by the learned potential": 16, "by DFT, until clearly higher": 3}, "in_PBE0-D3(BJ)": {"bonds_to_the_centre": [{"ligand": "CF3", "count": 1, "distances_Å": {"Ta–C": 2.257}, "bond_order": 0.71, "relaxed_force_constant_N_per_m": 167, "ligand's_intrinsic_charge_e": -0.32}, {"ligand": "Cl", "count": 1, "distances_Å": {"Ta–Cl": 2.248}, "bond_order": 1.12, "relaxed_force_constant_N_per_m": 279, "ligand's_intrinsic_charge_e": -0.21}, {"ligand": "Cl", "count": 2, "distances_Å": {"Ta–Cl": 2.284}, "bond_order": 1.02, "relaxed_force_constant_N_per_m": 257, "ligand's_intrinsic_charge_e": -0.25}, {"ligand": "Cl", "count": 1, "distances_Å": {"Ta–Cl": 2.259}, "bond_order": 1.08, "relaxed_force_constant_N_per_m": 265, "ligand's_intrinsic_charge_e": -0.23}], "angles_degrees": {"C–Ta–Cl": [82, 121, 123], "Cl–Ta–Cl": [94, 95, 117, 163]}, "centre's_charge_e": {"intrinsic": 1.27, "Bader": 2.52}, "dipole_moment_D": 2.05, "highest_filled_level_eV": -8.98, "orbital_gap_eV": 5.34, "zero_point_energy_kJ_per_mol": 49.6, "entropy_at_298_K_J_per_mol_K": 461, "strongest_harmonic_infrared_bands_[cm⁻¹,km/mol]": [[392, 150], [419, 112], [1044, 182], [1153, 162], [1177, 330]], "atoms_Å": "Ta 0.000 0.000 0.000; F 1.291 -0.341 2.831; C 0.392 -0.913 2.026; F -0.843 -0.679 2.569; F 0.617 -2.226 2.111; Cl 1.550 0.069 -1.627; Cl -0.681 -2.131 -0.463; Cl 0.753 1.875 1.067; Cl -2.013 0.904 -0.482"}}, {"species": "Ta(CF3)Cl3", "name": "trichloro(trifluoromethyl)tantalum", "formula": "CCl3F3Ta", "spin": "doublet", "⟨S²⟩_in_ωB97M-V": 0.752, "starts_relaxed": {"by the learned potential": 16, "by DFT, until clearly higher": 5}, "in_PBE0-D3(BJ)": {"bonds_to_the_centre": [{"ligand": "CF3", "count": 1, "distances_Å": {"Ta–C": 2.192}, "bond_order": 0.79, "relaxed_force_constant_N_per_m": 206, "ligand's_intrinsic_charge_e": -0.33}, {"ligand": "Cl", "count": 2, "distances_Å": {"Ta–Cl": 2.253}, "bond_order": 1.1, "relaxed_force_constant_N_per_m": 283, "ligand's_intrinsic_charge_e": -0.26}, {"ligand": "Cl", "count": 1, "distances_Å": {"Ta–Cl": 2.265}, "bond_order": 1.06, "relaxed_force_constant_N_per_m": 282, "ligand's_intrinsic_charge_e": -0.29}], "angles_degrees": {"C–Ta–Cl": [97, 116], "Cl–Ta–Cl": [109, 128]}, "centre's_charge_e": {"intrinsic": 1.14, "Bader": 2.17}, "centre's_intrinsic_spin_population": 0.94, "dipole_moment_D": 2.26, "highest_filled_level_eV": -6.3, "orbital_gap_eV": 2.77, "zero_point_energy_kJ_per_mol": 43.8, "entropy_at_298_K_J_per_mol_K": 441, "strongest_harmonic_infrared_bands_[cm⁻¹,km/mol]": [[246, 20], [401, 15], [410, 195], [1089, 363], [1163, 328]], "atoms_Å": "Ta 0.000 0.000 0.000; F 1.057 0.817 2.705; C 0.808 -0.314 2.013; F 1.971 -0.998 1.962; F -0.044 -1.045 2.763; Cl -1.941 0.945 0.644; Cl 1.814 1.027 -0.854; Cl -0.432 -1.880 -1.186"}}, {"species": "Cl", "name": "chlorine atom", "formula": "Cl", "smiles": "[Cl]", "spin": "doublet", "⟨S²⟩_in_ωB97M-V": 0.752}], "run_times": ["search over shapes, conformers and spins, with the learned potential OrbMol-v2, 2 runs (8 to 9 atoms): 21 to 25 s each on 4 vCPUs (AMD EPYC).", "PBE0-D3(BJ) relaxations and vibrations, in the DFT code, 2 runs (8 to 9 atoms): 795 to 3,001 s each on 8 vCPUs (AMD EPYC).", "single points in four functionals, with PBE0's charges and bond orders, in the DFT code, 2 runs (8 to 9 atoms): 137 to 307 s each on 8 vCPUs (AMD EPYC).", "PBE0-D3(BJ) relaxations and vibrations, in the DFT code (1 atoms): 5 s on 4 vCPUs (Intel Xeon).", "single points in four functionals, with PBE0's charges and bond orders, in the DFT code (1 atoms): 7 s on 4 vCPUs (Intel Xeon).", "PBE0 single points without and with spin–orbit coupling, in the DFT code, 3 runs (2 to 9 atoms): 3 to 166 s each on 4 vCPUs (AMD EPYC).", "CCSD(T) in a triple-zeta basis, and MP2 in a quadruple-zeta one, in the DFT code (9 atoms): 466 s on 16 vCPUs (AMD EPYC).", "CCSD(T) in a triple-zeta basis, and MP2 in a quadruple-zeta one, in the DFT code, in which at least one calculation stopped for want of memory (8 atoms): 225 s on 16 vCPUs (AMD EPYC).", "CCSD(T) in a triple-zeta basis, and MP2 in a quadruple-zeta one, in the DFT code (8 atoms): 1,177 s on 32 vCPUs (AMD EPYC).", "CCSD(T) in a triple-zeta basis, and MP2 in a quadruple-zeta one, in the DFT code (1 atoms): 4 s on 4 vCPUs (AMD EPYC).", "PBE0-D3(BJ) single points of the two unrelaxed fragments, in the DFT code (8 atoms): 44 s on 4 vCPUs (AMD EPYC)."]}